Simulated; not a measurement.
{"formula": "C16H14N2O4S", "space_group": "P-1", "property": "orbital make-up of the electronic states", "method": {"name": "r²SCAN+rVV10, with Löwdin's projections of the states", "program": "our DFT code", "known_error": "In our tests on 61 crystals, our DFT code and VASP agreed within 0.05 eV on a centre and 1 point on a share nine times in ten, but another choice of orbitals often changes a share by 10 to 60% of itself, and typically moves a centre by 0.1 eV, or by 0.3 for an early metal's d and 0.7 for a metal's p."}, "notes": ["Our DFT code projects the states on free atoms' orbitals, made orthogonal by Löwdin's method, and our own script averages over energy, so counts and shares are approximate.", "A shell's centre is the mean energy of the middle 80% of its filled states, over all its element's atoms, and its marks are the means around their 10% and 90% points. Its count includes its share of the bonds, so a formally empty shell has one too.", "Energies are from the valence-band top, and states are counted down to −12 eV. A shell may have gaps between its marks, so its centre is a mean and needn't be a level. Weight in a distant band can pull a mark far out, and the centre too.", "The shares of the highest filled and the lowest empty state are means over any states that are degenerate with them. Those within 0.3 eV can differ, since a flatter band nearby can outweigh that state.", "The rest of the states lies in shells that aren't named, such as most elements' outer s, or in no orbital, as between the atoms.", "The remaining notes are on the crystal's structure and ground state.", "In a crystal of molecules, the gap in r²SCAN+rVV10 was typically 35 to 45% narrower than by G₀W₀ in our tests."], "caution": "Some of these results are doubtful; see the notes after them.", "values": {"filled_shells": {"C 2p": {"electrons_per_atom": 2.7, "centre_eV": -5.0, "lower_mark_eV": -9.3, "upper_mark_eV": -1.2}, "H 1s": {"electrons_per_atom": 0.7, "centre_eV": -5.88, "lower_mark_eV": -9.8, "upper_mark_eV": -3.1}, "O 2p": {"electrons_per_atom": 4.7, "centre_eV": -3.86, "lower_mark_eV": -7.2, "upper_mark_eV": -1.6}, "N 2p": {"electrons_per_atom": 3.5, "centre_eV": -5.42, "lower_mark_eV": -10.5, "upper_mark_eV": -0.9}, "S 3p": {"electrons_per_atom": 1.5, "centre_eV": -7.33, "lower_mark_eV": -10.2, "upper_mark_eV": -4.5}}, "shares_within_0.3_eV_of_the_valence_band_top_percent": {"C 2p": 71, "N 2p": 24, "O 2p": 2, "S 3p": 1, "the rest": 2}, "shares_within_0.3_eV_of_the_conduction_band_bottom_percent": {"C 2p": 70, "O 2p": 27, "the rest": 2}, "shares_of_the_highest_filled_state_percent": {"C 2p": 72, "N 2p": 23, "O 2p": 2, "S 3p": 1, "the rest": 2}, "shares_of_the_lowest_empty_state_percent": {"C 2p": 70, "O 2p": 26, "the rest": 3}}, "structure": {"cell": {"a": 6.709, "b": 9.662, "c": 11.77, "alpha": 78.11, "beta": 74.24, "gamma": 80.86}, "sites": [["C", "2i", 0.0828, 0.0201, 0.2898], ["C", "2i", 0.1063, 0.7549, 0.3518], ["C", "2i", 0.1363, 0.9435, 0.6356], ["C", "2i", 0.1565, 0.6332, 0.2874], ["C", "2i", 0.1621, 0.4893, 0.3314], ["C", "2i", 0.1746, 0.8431, 0.1489], ["C", "2i", 0.1999, 0.6859, 0.1649], ["C", "2i", 0.2136, 0.3978, 0.248], ["C", "2i", 0.2524, 0.5962, 0.0812], ["C", "2i", 0.2589, 0.4502, 0.1254], ["C", "2i", 0.2856, 0.2318, 0.85], ["C", "2i", 0.2872, 0.378, 0.8147], ["C", "2i", 0.3424, 0.1434, 0.7633], ["C", "2i", 0.3436, 0.438, 0.6942], ["C", "2i", 0.4064, 0.2026, 0.6423], ["C", "2i", 0.404, 0.3493, 0.609], ["H", "2i", 0.1161, 0.0924, 0.2041], ["H", "2i", 0.1269, 0.4476, 0.4265], ["H", "2i", 0.1395, 0.8548, 0.5902], ["H", "2i", 0.1942, 0.0308, 0.3393], ["H", "2i", 0.1911, 0.0329, 0.5667], ["H", "2i", 0.222, 0.2843, 0.2798], ["H", "2i", 0.2354, 0.1848, 0.9437], ["H", "2i", 0.2391, 0.447, 0.8814], ["H", "2i", 0.2658, 0.9621, 0.8913], ["H", "2i", 0.2848, 0.6377, -0.014], ["H", "2i", 0.3011, 0.3757, 0.0631], ["H", "2i", 0.3392, 0.5525, 0.6688], ["H", "2i", 0.4498, 0.393, 0.5144], ["H", "2i", 0.456, 0.1365, 0.5737], ["O", "2i", 0.0624, 0.7563, 0.4587], ["O", "2i", 0.195, 0.9315, 0.0576], ["O", "2i", 0.2711, 0.7541, 0.8003], ["O", "2i", 0.4745, 0.1236, 0.3722], ["N", "2i", 0.1174, 0.8771, 0.2636], ["N", "2i", 0.3268, 0.9967, 0.802], ["S", "2i", 0.3299, 0.8815, 0.7172]], "relaxed_in": "r²SCAN+rVV10", "starting_structure": "a measured one from the Crystallography Open Database"}, "ground_state": {"method": "r²SCAN+rVV10", "program": "our DFT code", "energy_above_hull_meV_per_atom": 216, "magnetic_order": "none"}, "notes_on_the_results": {"notes": ["What a shell has below the lowest energy that is counted, as in the 2s bands of N, O and F, is left out, so its count can be short. That limit may run through a band here, so the marks and centres of N 2p and S 3p may depend on it.", "The remaining notes are on the crystal's structure and ground state.", "Its volume ends 6% smaller than in the measured structure from which it began. The calculation leaves out thermal and zero-point expansion."]}, "run_times": {"this_property": ["Our DFT code, r²SCAN+rVV10 single point with density of states (74 atoms, 36 k-points, 270-point k-mesh for the density of states): 2.0 min on 16 vCPUs (AMD EPYC)."]}}